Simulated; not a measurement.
{"formula": "Ba2Pd3CuGe4", "space_group": "P-4m2", "property": "orbital make-up of the electronic states", "method": {"name": "r²SCAN, with Löwdin's projections of the states", "program": "our DFT code", "known_error": "In our tests on 61 crystals, our DFT code and VASP agreed within 0.05 eV on a centre and 1 point on a share nine times in ten, but another choice of orbitals often changes a share by 10 to 60% of itself, and typically moves a centre by 0.1 eV, or by 0.3 for an early metal's d and 0.7 for a metal's p."}, "notes": ["Our DFT code projects the states on free atoms' orbitals, made orthogonal by Löwdin's method, and our own script averages over energy, so counts and shares are approximate.", "A shell's centre is the mean energy of the middle 80% of its filled states, over all its element's atoms, and its marks are the means around their 10% and 90% points. Its count includes its share of the bonds, so a formally empty shell has one too.", "Energies are from the Fermi level, and states are counted down to −12 eV, or −17 for Ba 5p, Ge 4s and Ge 4p. A shell may have gaps between its marks, so its centre is a mean and needn't be a level. Weight in a distant band can pull a mark far out, and the centre too.", "Densities of states are of both spins, and are converged to about 5%, except beside narrow peaks and in dips. Those at the Fermi level are averaged over about 0.1 eV, so beside a steep edge they take in its tail.", "The rest of the states lies in shells that aren't named, such as most elements' outer s, or in no orbital, as between the atoms. Most metals' empty p shells aren't projected on, so their neighbours' counts and shares take in part of that weight.", "The empty d shell of Ba is projected on for the shares, and not for the counts.", "The d shell of Ba is wide enough to take in part of the neighbours' states, so its weight at the Fermi level can be too high.", "These states are calculated without spin–orbit coupling, which would split Ba 5p."], "structure": {"cell": {"a": 4.493, "c": 10.35}, "sites": [["Ba", "2g", 0, 0.5, 0.2505], ["Pd", "1a", 0, 0, 0], ["Pd", "2g", 0, 0.5, 0.6234], ["Cu", "1b", 0.5, 0.5, 0], ["Ge", "1c", 0.5, 0.5, 0.5], ["Ge", "1d", 0, 0, 0.5], ["Ge", "2g", 0, 0.5, 0.8854]], "relaxed_in": "r²SCAN", "starting_structure": "a calculated one from the Alexandria database"}, "values": {"filled_shells": {"Ba 5p": {"electrons_per_atom": 6.0, "centre_eV": -13.18, "lower_mark_eV": -13.4, "upper_mark_eV": -11.6}, "Pd 4d": {"electrons_per_atom": 9.3, "centre_eV": -3.34, "lower_mark_eV": -4.6, "upper_mark_eV": -1.9}, "Cu 3d": {"electrons_per_atom": 9.7, "centre_eV": -3.07, "lower_mark_eV": -3.8, "upper_mark_eV": -2.3}, "Ge 4s": {"electrons_per_atom": 1.6, "centre_eV": -8.36, "lower_mark_eV": -9.9, "upper_mark_eV": -2.6}, "Ge 4p": {"electrons_per_atom": 3.1, "centre_eV": -2.69, "lower_mark_eV": -5.8, "upper_mark_eV": -0.4}}, "states_at_the_fermi_level_per_eV_per_atom": 0.53, "mean_states_per_eV_per_atom_in_ranges_from_the_fermi_level": {"−1.5 to 0 eV": 0.55, "−0.3 to 0 eV": 0.55, "0 to 0.3 eV": 0.51, "0 to 1.5 eV": 0.41}, "shares_at_the_fermi_level_percent": {"Ge 4p": 51, "Ba 5d": 20, "Pd 4d": 16, "Cu 3d": 3, "Ge 4s": 3, "the rest": 6}, "states_at_the_fermi_level_per_eV_per_atom_of_its_element": {"Ba 5d": 0.54, "Pd 4d": 0.29, "Cu 3d": 0.18, "Ge 4s": 0.043, "Ge 4p": 0.67}}, "ground_state": {"method": "r²SCAN", "program": "our DFT code", "energy_above_hull_meV_per_atom": 60, "magnetic_order": "none"}, "notes_on_the_results": {"notes": ["Within 1.5 eV of the Fermi level the density of states, per eV and atom and averaged over about 0.1 eV, is highest (0.61) at the lower end of that range. Within 1.5 eV of the Fermi level it is lowest (0.28) at the upper end of that range."]}, "run_times": {"this_property": ["Our DFT code, r²SCAN single point with density of states, 2 runs (10 atoms, 256 k-points, 1,575-point k-mesh for the density of states): 36 to 37 s each on 16 vCPUs (AMD EPYC).", "Of these, the runs added for the analysis of the shells (methods run: r²SCAN) used 9.6 vCPU-minutes.", "Of these, the runs added for the analysis of the Fermi level (methods run: r²SCAN) used 9.9 vCPU-minutes.", "A calculation may also rest on runs that weren't added for it."]}}